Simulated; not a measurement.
{"material": "amorphous As₁₅Se₆₁Te₂₄", "family": "infrared chalcogenide glasses", "design": {"base": "Se", "second": "Te", "second_percent": 24, "third": "As", "third_percent": 15, "fourth": null, "fourth_percent": 0}, "nominal_atomic_percent": {"As": 15.0, "Se": 61.0, "Te": 24.0}, "method": "One cell of this glass. A learned potential (a NEP) made a melt of about 100 atoms at 1400 K. The DFT code then cooled it on r²SCAN+rVV10's own forces, from 1200 to 300 K at 14 K/ps under 0.3 GPa, at Γ, with large-core PAW datasets, a cutoff of 300 eV, a smearing of 0.15 eV, steps of 10 fs and a loose convergence of the electrons. It then relaxed the atoms and the volume at 0 K, with its usual datasets. One cell's values scatter about the glass's. The load was chosen to bring six trial glasses near their measured densities when a learned potential cooled them. So fast a quench leaves more disorder than a real glass has, and the composition may really crystallise or unmix. The DFT code calculated the cells in r²SCAN+rVV10 at Γ, without spin. A cell counts as relaxed if no force is over 0.15 eV/Å. A learned potential proposes how the ions follow a strain or a field, and directions in which it slides are pinned. That can leave one cell's modulus a fifth too high. The moduli are Voigt's averages, an upper bound. Neighbours are counted within 0.4 Å of the sum of their covalent radii but not across four-membered rings, and their means are over the atoms. The mean bond length averages each kind of bond's median. The formation energy is from the elements' crystals, in the same build and at the same cutoff but on their own k-meshes, with no correction. The electrons' responses are plain r²SCAN's. ε∞ and the Born charges are by perturbation theory, on a shifted 2×2×2 mesh. The spectrum is the DFT code's, of independent electrons on a 2×2×2 mesh, with the empty bands raised by HSE06's shift. Tauc's line is fitted where α is 100,000 to 400,000 per cm. The index is at 1550 nm, from that spectrum alone. The index leaves out the defects' absorption, below the Tauc gap or under 0.25 eV in r²SCAN. From that cut up to the foot of the range of Tauc's fit, or to 0.2 eV above the cut if that is higher, ε₂ is capped by a curve of Tauc's form, (1 − cut/E)², which is scaled to meet the spectrum there, so that ε₂ falls to zero with no step. That shape is a choice. The cut, and the share of ε₂ that the cap keeps, are the whole glass's. A nearly gapless cell's index can be a fifth from the others'.", "check_against_measurements": "None of these values has been checked against measurements.", "atoms_in_the_cell": {"As": 14, "Se": 59, "Te": 23}, "density_g_per_cm3": 4.645, "youngs_modulus_gpa": null, "mean_coordination": 2.146, "mean_bond_length_angstrom": 2.476, "formation_energy_ev_per_atom": 0.047, "static_dielectric_constant": 11.612, "refractive_index": 3.006, "tauc_gap_ev": null, "bulk_modulus_gpa": null, "shear_modulus_gpa": null, "electronic_dielectric_constant": 9.027, "hse06_gap_between_levels_at_gamma_ev": 1.423, "failures": [], "structure_relaxed_by_dft": {"cubic_cell_side_angstrom": 14.565, "positions_angstrom": {"As": [[2.724, 10.704, 9.133], [7.32, 7.118, 12.683], [10.51, 12.37, 11.975], [11.732, 7.988, 0.558], [4.513, 9.158, 8.239], [8.318, 11.377, 0.074], [5.165, 12.518, 11.164], [4.426, 5.378, 13.674], [14.37, 5.502, 11.974], [0.388, 8.779, 11.245], [6.861, 1.183, 4.071], [1.685, 0.285, 4.026], [13.102, 13.077, 3.501], [6.342, 12.073, 1.347]], "Se": [[6.311, 10.754, 7.817], [10.937, 10.187, 12.91], [3.674, 3.291, 10.696], [3.407, 14.093, 0.515], [14.303, 14.178, 5.281], [9.588, 7.393, 1.568], [11.944, 2.494, 7.539], [14.247, 10.34, 13.031], [12.16, 0.448, 2.397], [0.039, 3.403, 2.809], [7.217, 0.964, 9.822], [8.256, 4.269, 2.531], [10.025, 12.349, 6.153], [0.724, 13.639, 9.242], [1.779, 2.658, 4.296], [5.739, 6.875, 5.36], [6.755, 2.574, 2.085], [13.361, 6.466, 1.464], [4.934, 14.515, 3.625], [9.804, 8.799, 11.291], [0.151, 12.719, 1.766], [9.34, 3.212, 12.567], [11.551, 13.344, 13.917], [3.908, 3.368, 0.317], [12.613, 2.582, 5.322], [6.281, 10.177, 14.41], [3.871, 12.82, 9.205], [11.879, 4.793, 4.589], [11.748, 9.812, 8.889], [6.413, 0.688, 7.606], [5.135, 2.669, 7.215], [9.868, 2.004, 14.545], [2.779, 5.23, 7.295], [9.698, 6.707, 12.342], [9.776, 8.194, 3.775], [13.928, 7.291, 7.201], [4.072, 9.337, 10.557], [13.119, 7.269, 10.858], [6.748, 4.315, 7.702], [6.384, 6.819, 10.507], [12.381, 9.88, 1.891], [3.427, 11.388, 2.851], [1.534, 0.894, 7.983], [8.535, 14.19, 3.124], [14.037, 1.562, 1.455], [1.429, 7.123, 12.696], [6.797, 4.949, 13.652], [10.39, 3.445, 1.706], [12.011, 1.001, 10.817], [4.423, 10.538, 4.764], [8.256, 12.902, 12.717], [5.7, 13.953, 14.541], [12.937, 11.161, 7.32], [2.323, 13.325, 13.135], [5.504, 0.411, 11.294], [9.548, 13.732, 8.036], [13.419, 8.307, 5.129], [4.586, 7.175, 0.798], [2.211, 6.236, 3.856]], "Te": [[10.224, 10.634, 3.151], [7.299, 11.375, 10.084], [11.517, 3.476, 11.263], [9.593, 5.081, 5.6], [9.67, 8.894, 7.682], [2.13, 10.743, 13.642], [2.777, 5.485, 9.821], [2.127, 7.127, 1.358], [3.264, 0.095, 6.115], [0.298, 4.975, 6.71], [9.522, 1.649, 7.334], [12.853, 13.433, 8.528], [9.945, 6.197, 8.109], [1.713, 1.852, 11.63], [1.063, 10.275, 2.297], [6.842, 4.279, 10.276], [0.629, 10.158, 5.046], [6.337, 8.97, 4.07], [1.515, 3.292, 13.991], [7.872, 12.381, 4.779], [4.456, 5.163, 3.935], [12.785, 4.881, 14.066], [13.43, 14.492, 12.632]]}}, "notes_on_the_results": {"why_null": "Values of tauc_gap_ev that aren't known to be sound are left out. Values of youngs_modulus_gpa, bulk_modulus_gpa and shear_modulus_gpa that aren't known to be sound are left out."}, "run_times": ["melt and quench on a learned NEP in LAMMPS, and an anneal on PET-MAD-S 1.6, of which only 4 hot melts are used here, 6 runs (96 to 104 atoms): 1,261 to 1,412 s each on 4 vCPUs (AMD EPYC).", "r²SCAN+rVV10 dynamics in the DFT code, for one of a quench's four stages, 16 runs (96 to 104 atoms): 188 to 271 s each on one H100.", "r²SCAN+rVV10 relaxation, 4 runs (96 to 104 atoms): 769 to 1,027 s each on 8 vCPUs (Intel Xeon).", "r²SCAN optical spectrum and HSE06 levels in the DFT code, 4 runs (96 to 104 atoms): 192 to 523 s each on 16 vCPUs (Intel Xeon).", "r²SCAN+rVV10 elastic constants in the DFT code, with the ions' moves proposed by the learned potential PET-MAD-S 1.6, 4 runs (96 to 104 atoms): 323 to 612 s each on 16 vCPUs (AMD EPYC, Intel Xeon).", "r²SCAN response to a field in the DFT code, 4 runs (96 to 104 atoms): 22 to 26 s each on one H100.", "r²SCAN+rVV10 force constants in the DFT code, along moves proposed by the learned potential PET-MAD-S 1.6, 4 runs (96 to 104 atoms): 158 to 391 s each on 16 vCPUs (AMD EPYC, Intel Xeon)."]}